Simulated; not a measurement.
{"formula": "Rb3Dy3ZrS8", "space_group": "R-3m", "property": "relaxed structure and formation energy", "method": {"name": "r²SCAN+rVV10", "program": "our DFT code"}, "notes": ["A learned potential took the relaxation's first steps, and DFT finished it. No distortion of lower symmetry was looked for, except any that an order of spins or orbitals brings, so the crystal may be unstable against one.", "The hull is built from a list of measured and predicted phases of these elements, in the same method. Most of those were relaxed by a learned potential and then loosely by DFT, which in a few left the potential's cell as it was.", "A label such as S1 counts that element's sites, in the structure's order.", "Our list of phases has no other structure of this formula, so none was compared.", "Dy is calculated as trivalent, with its 4f electrons held in the core, so their moment and levels are left out. Its PAW file is pslibrary's, regenerated with an added f projector that was set by agreement with VASP.", "Holding 4f in the core leaves false steps in formation energy from one lanthanide to the next. The energy above the hull mostly cancels these steps. A frozen 4f shell overstates the lanthanides' contraction. In our r²SCAN tests against measured cells, insulators' volumes were typically 2% too large with Pr or Nd and 1 to 2% too small with Dy to Tm, against 0.5% too large with Y, La or Lu.", "The gap in r²SCAN+rVV10 is usually too narrow, but the 4f levels that are left out, above all Pr's and Tb's, can really lie inside a wide gap, and make the real one narrower still."], "values": {"formation_energy_eV_per_atom": -2.114, "energy_above_hull_meV_per_atom": 2, "band_gap_eV": 2.14, "gap_is_direct": true, "least_direct_gap_eV": 2.14, "density_g_per_cm3": 4.35, "volume_Å3_per_atom": 27.79, "magnetic_order_without_4f_moments": "none", "dimensions_of_bonding": 3, "is_polar": false, "nearest_neighbours_Å": {"Zr–S": 2.6, "Dy–S": 2.72, "Rb–S": 3.29}, "neighbours": {"Rb": "6 S at 3.29 Å", "Dy": "6 S (2 at 2.72 and 4 at 2.74 Å) [DyS₆ octahedron, angles 82 to 98°]", "Zr": "6 S at 2.60 Å [ZrS₆ octahedron]", "S1": "3 Dy at 2.72 Å and 3 Rb at 3.29 Å", "S2": "1 Zr at 2.60 Å, 2 Dy at 2.74 Å and 2 Rb at 3.29 Å"}, "shortest_distances_of_other_pairs_Å": {"Rb–Rb": 3.94, "Dy–Dy": 3.94, "Dy–Zr": 3.94}, "lowest_mixture_of_other_formulas": [{"formula": "Rb2Dy2ZrS6", "space_group": "C2/m", "share_of_atoms": 0.733, "formation_energy_eV_per_atom": -2.092, "structure_is_from": "Alexandria"}, {"formula": "RbDyS2", "space_group": "R-3m", "share_of_atoms": 0.267, "formation_energy_eV_per_atom": -2.182, "structure_is_from": "the Materials Project"}], "energy_above_that_mixture_meV_per_atom": 2}, "structure": {"cell": {"a": 7.889, "c": 23.203}, "sites": [["Rb", "9d", 0.5, 0, 0.5], ["Dy", "9e", 0.5, 0, 0], ["Zr", "3a", 0, 0, 0], ["S", "6c", 0, 0, 0.2691], ["S", "18h", 0.1588, 0.8412, 0.0621]], "relaxed_in": "r²SCAN+rVV10", "before_relaxation": {"source": "a calculated one from the Alexandria database", "space_group": "R-3m", "cell": {"a": 7.963, "c": 23.5}, "sites": [["Rb", "9d", 0.5, 0, 0.5], ["Dy", "9e", 0.5, 0, 0], ["Zr", "3a", 0, 0, 0], ["S", "6c", 0, 0, 0.2697], ["S", "18h", 0.1587, 0.8413, 0.0615]]}}, "notes_on_the_results": {"notes": ["Through its 6 S, Dy shares edges with 4 Dy and 2 Zr. Through its 6 S, Zr shares edges with 6 Dy. That count leaves out Rb.", "The formation energy is relative to bcc Rb, hcp Dy (taken without spin, though weak 5d moments would lower that metal by about 20 meV per atom in r²SCAN with 4f frozen), ω-Zr (lower in r²SCAN+rVV10 than its usual form) and orthorhombic S₈.", "The relaxed crystal is itself among the listed phases, one from Alexandria.", "No moments survive from a start with parallel spins.", "The band gap is direct, at Γ."], "on_the_method": {"known_error": "On compounds with a large volume per atom in our tests, it missed measured formation enthalpies by 0.06 eV per atom and volumes by 1.7% on average. Its competing phases and elements may have used any of our builds. Put on one zero, their energies agreed within 0.13 meV per atom in nine of ten, but about one magnetic run in fifty ended in another state."}}, "run_times": {"relaxation_and_ground_state": ["The learned potential PET-OMat, first guess at the structure, which DFT may not use (15 atoms): 8 s on 4 vCPUs (AMD EPYC).", "Our DFT code, r²SCAN+rVV10 single point, 2 runs (15 atoms): 16 s (25 k-points, spin-polarised) and 30 s (100 k-points) on 4 vCPUs (Intel Xeon).", "Our DFT code, r²SCAN+rVV10 relaxation (15 atoms, 25 k-points, 4 steps): 17 s on 4 vCPUs (Intel Xeon).", "Our DFT code, r²SCAN+rVV10 single point with band energies (15 atoms, 25 k-points, bands at 38 k-points): 5 s on 16 vCPUs (AMD EPYC).", "Our DFT code, r²SCAN+rVV10 single point with band energies (15 atoms, 25 k-points, bands at 3 k-points): 11 s on 4 vCPUs (Intel Xeon).", "Together these used 6.8 vCPU-minutes."]}}